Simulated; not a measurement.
{"formula": "Rb2CuVSe4", "space_group": "Fddd", "property": "band gap", "method": {"name": "HSE06, without phonons or spin–orbit coupling, but for the values that name the coupling", "program": "dft", "known_error": "In our tests on nine compounds of Cu with an early transition metal, HSE06 was usually too wide, by 0.3 eV on average, and in two such oxides of Ag it was within 0.25."}, "notes": ["HSE06's band edges were sought on its k-mesh, at points where the ground state's bands lie at or near their edges, and where its own levels pointed to a narrower gap. So a place that symmetry doesn't fix is usually taken from those bands, and is only rough.", "Coordinates of k are in the reciprocal axes of the conventional cell."], "values": {"band_gap_eV": 1.96, "gap_type": "indirect", "valence_top_at": "near k = (0.49, 0, 0)", "conduction_bottom_at": "near k = (0, 0, 0.67)", "least_direct_gap_eV": 2.19, "least_direct_gap_at": "near k = (0.46, 0, 0)", "band_gap_with_spin_orbit_eV": 1.95}, "structure": {"origin_choice": 2, "cell": {"a": 5.617, "b": 13.627, "c": 23.973}, "sites": [["Rb", "16g", 0.125, 0.125, 0.4451], ["Cu", "8a", 0.125, 0.125, 0.125], ["V", "8b", 0.125, 0.125, 0.625], ["Se", "32h", 0.1096, 0.2775, 0.9305]], "relaxed_in": "r²SCAN+rVV10", "starting_structure": "a calculated one, made by putting other elements into a structure from the Materials Project or the Crystallography Open Database and relaxing it with the learned potential PET-OMat"}, "ground_state": {"method": "r²SCAN+rVV10", "program": "dft", "energy_above_hull_meV_per_atom": 0, "band_gap_eV": 1.2, "magnetic_order": "none"}, "notes_on_the_results": {"notes": ["The gap with spin–orbit coupling is HSE06's, less the 0.01 eV that the coupling takes from the gap in r²SCAN on this structure."]}, "run_times": {"this_property": ["HSE06 single point with band energies (16 atoms, 40 k-points, bands at 4 k-points): 58 s on 32 vCPUs (Intel Xeon).", "r²SCAN single point, 2 runs (16 atoms): 22 s (20 k-points) and 42 s (80 k-points) on 4 vCPUs (Intel Xeon).", "r²SCAN single point with band energies (16 atoms, 20 k-points, bands at 64 k-points): 26 s on 16 vCPUs (Intel Xeon).", "r²SCAN single point with band energies, 3 runs (16 atoms, 20 k-points): from 19 s (bands at 14 k-points) to 43 s (bands at 21 k-points) on 4 vCPUs (Intel Xeon), summing to 92 s.", "r²SCAN+SOC single point with band energies (16 atoms, 20 k-points, with a search for the band edges over many further k-points): 24 s on 16 vCPUs (AMD EPYC).", "Together these used 55 vCPU-minutes.", "Of these, the runs added for a study of the band edges with spin–orbit coupling (methods run: r²SCAN, r²SCAN+SOC) used 24 vCPU-minutes.", "A calculation may also rest on runs that weren't added for it."]}}